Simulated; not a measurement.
{"formula": "Y3Zr2TaN6", "space_group": "C2/m", "property": "optical response and colour of a metal", "method": {"name": "r²SCAN", "program": "dft", "known_error": "In our tests on 21 metals, its reflectance near 633 nm missed the measured one by 4 percentage points in the median, but by 19 to 28 in copper, TiN and AuAl₂, and in an earlier test by 38 in VN."}, "notes": ["The spectrum is that of independent particles, without local fields or spin–orbit coupling. The free electrons' damping isn't calculated, but taken as 0.1 eV. The transitions between bands are smeared by 0.1 eV, and their lifetimes, which would smooth peaks and dips, are left out.", "A reflectance is a flat surface's at normal incidence, and the colour is that of its mirror reflection in daylight. They and ε are means over polarisations. The film is free-standing and has that mean ε, and the sunlight is AM1.5G. The sphere is far smaller than the wavelength, and a value for a range is a mean over photon energy. The dip is the lowest clear local minimum from 390 to 750 nm, and its place is only rough.", "The lowest plasmon is taken as the first energy at which ε₁ rises through zero with an ε₂ under 2, or under 5 if that zero is sharp. The strongest peak of energy loss can lie far higher."], "structure": {"cell": {"a": 5.7, "b": 9.87, "c": 5.778, "beta": 109.22}, "sites": [["Y", "2a", 0, 0, 0], ["Y", "4g", 0, 0.3326, 0], ["Zr", "4h", 0, 0.1668, 0.5], ["Ta", "2d", 0, 0.5, 0.5], ["N", "4i", 0.2508, 0, 0.7283], ["N", "8j", 0.2379, 0.3373, 0.726]], "relaxed_in": "r²SCAN", "starting_structure": "a calculated one from the Alexandria database"}, "values": {"unscreened_plasma_energy_of_free_electrons_eV": 5.62, "least_unscreened_plasma_energy_over_polarisations_eV": 5.39, "polarisation_of_plasmon_and_onset": "none, as they are those of the mean ε", "lowest_plasmon_eV": 2.64, "interband_onset_eV": null, "width_of_clear_window_above_plasmon_eV": 0.02, "reflectance_percent": {"450 nm": 8, "550 nm": 72, "633 nm": 83, "650 nm": 84}, "permittivity_at_633_nm": {"ε1": -7.5, "ε2": 2.3}, "dip_in_reflectance": {"wavelength_nm": 450, "reflectance_percent": 8}, "interband_ε2": {"0.5 eV": 42, "0.75 eV": 47, "1 eV": 17, "1.25 eV": 7.7, "1.5 eV": 4.2, "2 eV": 1.8, "3 eV": 2.1, "5 eV": 3.4}, "plasmonic_quality_−ε1/ε2_at_633_nm": 3.3, "colour_CIELAB": {"L*": 87, "a*": -8, "b*": 68, "C*": 68}, "sunlight_absorbed_by_an_opaque_piece_percent": 28, "daylight_through_a_10_nm_film_percent": 78, "width_of_hyperbolic_range_eV": 0.0, "absorption_of_a_small_sphere_in_water_um2_per_um3": {"400 to 700 nm": 49, "700 to 1350 nm": 3.0}, "mean_interband_ε2_from_800_to_2500_nm": 23}, "ground_state": {"method": "r²SCAN", "program": "dft", "energy_above_hull_meV_per_atom": 45, "magnetic_order": "none"}, "notes_on_the_results": {"notes": ["The free electrons' plasma energy is 5.62 eV (5.8 at 44° from a, 5.6 along b and 5.4 at 25° from c). With the transitions between bands, the lowest plasmon lies at 2.64 eV, where the mean ε₁ rises through zero and ε₂, with the free electrons' part, is 1.2.", "The mean ε₂ of the transitions between bands is already over 1 at 0.3 eV, the lowest energy that is looked at, so no onset is given. It stays under 1 from the plasmon up to 2.67 eV, which is a clear window of 0.02 eV, less than the transitions are smeared by.", "At 633 nm, depending on the polarisation, the reflectance runs from 80 to 85%, a contrast of 5 points.", "Between 0.5 and 5 eV, a small sphere of it in water absorbs with its most prominent peak at 2.28 eV, where its cross-section for each volume is 158 μm² per μm³ and ε is −3.3 + 1.3i for the polarisation that absorbs most. The sphere's plasmon needs ε₁ near −3.5 and a small ε₂.", "From 2.62 eV to 2.70 eV, ε₁ is negative for one polarisation and positive for another. But to count as hyperbolic it has to be larger in size than ε₂ in both, and no such range is 0.05 eV wide. Within that stretch it comes nearest at 2.65 eV, where ε is −0.46 + 1.4i perpendicular to the ab plane and 0.33 + 1.0i along a."]}, "run_times": {"this_property": ["r²SCAN single point with independent-particle optics (12 atoms, 448 k-points, 132 bands, k·p interpolation between the k-points): 49 s on 16 vCPUs (AMD EPYC)."]}}